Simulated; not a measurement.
{"formula": "LaCu2In5", "space_group": "Immm", "property": "optical response and colour of a metal", "method": {"name": "r²SCAN", "program": "dft", "known_error": "In our tests on 21 metals, its reflectance near 633 nm missed the measured one by 4 percentage points in the median, but by 19 to 28 in copper, TiN and AuAl₂, and in an earlier test by 38 in VN."}, "notes": ["The spectrum is that of independent particles, without local fields or spin–orbit coupling. The free electrons' damping isn't calculated, but taken as 0.1 eV. The transitions between bands are smeared by 0.1 eV, and their lifetimes, which would smooth peaks and dips, are left out.", "A reflectance is a flat surface's at normal incidence, and the colour is that of its mirror reflection in daylight. They and ε are means over polarisations. The film is free-standing and has that mean ε, and the sunlight is AM1.5G. The sphere is far smaller than the wavelength, and a value for a range is a mean over photon energy.", "r²SCAN puts the filled d bands of Cu too high, so any transitions from them begin too low, in a true metal by some tenths of an eV. r²SCAN misplaces the f levels of La, so the transitions from or to them are unreliable.", "The lowest plasmon is taken as the first energy at which ε₁ rises through zero with an ε₂ under 2, or under 5 if that zero is sharp. The strongest peak of energy loss can lie far higher. Over 8 eV ε₁ often grazes zero, so the plasmon can be many eV wide, and another zero could have counted. Its energy hasn't been tested against measurement."], "values": {"unscreened_plasma_energy_of_free_electrons_eV": 4.48, "least_unscreened_plasma_energy_over_polarisations_eV": 3.73, "polarisation_of_plasmon_and_onset": "along a", "lowest_plasmon_eV": 11.77, "interband_onset_eV": null, "reflectance_percent": {"450 nm": 65, "550 nm": 68, "633 nm": 69, "650 nm": 68}, "permittivity_at_633_nm": {"ε1": -12, "ε2": 33}, "interband_ε2": {"0.5 eV": 71, "0.75 eV": 60, "1 eV": 50, "1.25 eV": 48, "1.5 eV": 38, "2 eV": 31, "3 eV": 15, "5 eV": 4.5}, "plasmonic_quality_−ε1/ε2_at_633_nm": 0.36, "colour_CIELAB": {"L*": 86, "a*": 0, "b*": 2, "C*": 2}, "sunlight_absorbed_by_an_opaque_piece_percent": 32, "daylight_through_a_10_nm_film_percent": 15, "width_of_hyperbolic_range_eV": 0.0, "absorption_of_a_small_sphere_in_water_um2_per_um3": {"400 to 700 nm": 11, "700 to 1350 nm": 3.3}, "mean_interband_ε2_from_800_to_2500_nm": 51}, "structure": {"cell": {"a": 4.356, "b": 7.707, "c": 10.642}, "sites": [["La", "2a", 0, 0, 0], ["Cu", "4j", 0.5, 0, 0.253], ["In", "2d", 0.5, 0, 0.5], ["In", "8l", 0, 0.1963, 0.3485]], "relaxed_in": "r²SCAN", "starting_structure": "a calculated one from the Alexandria database"}, "ground_state": {"method": "r²SCAN", "program": "dft", "energy_above_hull_meV_per_atom": 48, "magnetic_order": "none"}, "notes_on_the_results": {"notes": ["The free electrons' plasma energy is 4.48 eV (5.0 along a, 3.7 along b and 4.6 along c). The plasmon is given for light polarised along a, where the crystal conducts best. With the transitions between bands, the lowest plasmon lies at 11.77 eV, where that polarisation's ε₁ rises through zero and ε₂, with the free electrons' part, is 0.32.", "For light polarised along a, the ε₂ of the transitions between bands is already over 1 at 0.3 eV, the lowest energy that is looked at, so no onset is given. A clear window, in which it stays under 1 just above the plasmon, is looked for only where the plasmon lies under 5 eV.", "At 633 nm, depending on the polarisation, it reflects 68% along a, 67% along b and 71% along c, a contrast of 4 points.", "The absorption of a small sphere of it in water has no strong, clear peak between 0.5 and 5 eV, but rises to 86 μm² per μm³ by 5 eV. The sphere's plasmon needs ε₁ near −3.5 and a small ε₂.", "From 0.57 eV to 1.61 eV, ε₁ is negative for one polarisation and positive for another. But to count as hyperbolic it has to be larger in size than ε₂ in both, and no such range is 0.05 eV wide. Within that stretch it comes nearest at 0.72 eV, where ε is −23 + 64i along a, 16 + 57i along b and −22 + 78i along c."]}, "run_times": {"this_property": ["r²SCAN single point with independent-particle optics (8 atoms, 320 k-points, 80-point k-mesh for the optics, 122 bands, k·p interpolation between the k-points): 54 s on 4 vCPUs (AMD EPYC)."]}}